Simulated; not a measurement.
{"formula": "NaBrO3", "space_group": "P2_13", "property": "the electronic and static permittivities, Born charges and optical vibrations at Γ", "method": {"name": "the dielectric response, starting from the crystal as relaxed in HSE06", "program": "our DFT code", "run_in": "HSE06", "as_run": ["Our DFT code calculated the response to a field and the vibrations at Γ by perturbation theory in HSE06, for the relaxed crystal. The force constants come from a coarser k-mesh than usual, and are corrected by the change that r²SCAN shows between the two."], "by_quantity": ["birefringence: HSE06, of the electrons alone, at long wavelengths; in size", "refractive index: HSE06, of the electrons alone, at long wavelengths"], "in_general": "Perturbation theory gives the electronic permittivity and, except in most magnets, the Born charges. Where it can't take the ground state's functional, another stands in. Harmonic vibrations give the ions' part. Against measurements, r²SCAN's electronic permittivity was typically 5% off (HSE06's 2%), at worst 31% high or 66% low, and the top frequency 3%. Across 120 crystals, r²SCAN's static permittivity was typically 4% off below 20, and 21% above. Our DFT code gives the electrons' response and force constants. A repeat uses VASP. Our own scripts take slopes where runs give only forces or Berry phases, impose symmetry and sum rules, find the modes, and apply Gonze and Lee's formulas."}, "notes": ["Our DFT code calculated the response to a field and the vibrations at Γ by perturbation theory in HSE06, for the relaxed crystal. The force constants come from a coarser k-mesh than usual, and are corrected by the change that r²SCAN shows between the two."], "structure": {"cell": {"a": 6.742}, "sites": [["Na", "4a", 0.0779, 0.0779, 0.0779], ["Br", "4a", 0.4053, 0.4053, 0.4053], ["O", "12b", 0.0046, 0.2115, 0.4043]], "relaxed_in": "HSE06", "starting_structure": "a measured one from the Crystallography Open Database"}, "values": {"electronic_permittivity": 2.48, "static_permittivity": 5.9, "refractive_index": 1.574, "birefringence": 0, "lowest_optical_vibration_at_Γ_in_cm⁻¹": 67, "highest_vibration_at_Γ_without_the_longitudinal_shift_in_cm⁻¹": 866, "highest_vibration_at_Γ_with_the_longitudinal_shift_in_cm⁻¹": 884}, "notes_on_the_results": {"notes": ["Electronic permittivity ε∞, with the ions held: 2.48. Well below the gap and above the vibrations, the mean gives a refractive index of 1.574.", "Born charges in e, as means over directions: Na +1.18, Br +2.46 (principal values +1.89, +2.75 and +2.75), O −1.21 (principal values −1.98, −0.86 and −0.81).", "Static permittivity, with the ions free and the cell held: 5.88. Of the 3.41 that the ions add to the mean, 0.80 comes from the vibration at 126 cm⁻¹ (kinetic energy 53% O and 43% Na), 0.77 from that at 149 cm⁻¹ (56% Na and 41% O) and 0.46 from that at 165 cm⁻¹ (65% Na, 22% O and 13% Br). The lowest vibration that adds 0.1 or more is at 78 cm⁻¹ (51% Br, 31% O and 18% Na), and adds 0.36. The polar vibrations' mean frequency, weighted by what each adds and taken over inverse squares, is 134 cm⁻¹.", "Optical vibrations at Γ, without the longitudinal shift, run from 67 to 866 cm⁻¹, and number 57. The lowest one's kinetic energy is 48% Br, 39% O and 14% Na, and the highest one's 86% O and 14% Br. With the field that a long polar wave brings, the highest frequency in any direction is 884 cm⁻¹, and that vibration's kinetic energy is 80% O and 20% Br."]}, "run_times": {"this_calculation": ["Our DFT code, HSE06 DFPT Γ-point phonons with their ground state (20 atoms, 3×3×3 k-mesh): 16 min on 32 vCPUs (Intel Xeon).", "Our DFT code, r²SCAN DFPT Γ-point phonons with their ground state, 2 runs (20 atoms): 47 s (3×3×3 k-mesh) and 78 s (32 k-points) on 16 vCPUs (AMD EPYC).", "Our DFT code, HSE06 single point (20 atoms, 3×3×3 k-mesh): 19 s on 16 vCPUs (AMD EPYC).", "Our DFT code, HSE06 DFPT permittivity and Born charges with their ground state (20 atoms, 3×3×3 k-mesh): 2.5 min on 32 vCPUs (Intel Xeon).", "Together these used 11 vCPU-hours."]}}